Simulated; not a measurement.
{"formula": "Ba5In4Te4S7", "space_group": "Imm2", "property": "refractive index and optical absorption", "method": {"name": "r²SCAN+rVV10 by independent particles, moved to HSE06's gap, without excitons, local fields, phonons or spin–orbit coupling", "program": "dft", "known_error": "In our tests on 54 crystals with direct gaps over 1.2 eV, it missed the refractive index measured below the gap by 3% on average, while Abbe numbers were about a quarter too high, and absorption near the edge was often only half the measured."}, "notes": ["If p, d or f levels of Te form a band edge, spin–orbit coupling mixes them, which can brighten a weak or forbidden transition, though not one that parity forbids, and can shrink the spread between polarisations.", "The onsets share the error of HSE06's gap. In our tests on 150 semiconductors to which it gave 1 to 4 eV, HSE06 missed the measured gap by 0.3 eV on average, and was up to about 1 eV too narrow in ionic ones.", "The remaining notes are on the crystal's structure and ground state.", "The gap in r²SCAN+rVV10 is typically 20 to 30% too narrow, by our tests."], "caution": "Some of these results are doubtful; see the notes after them.", "values": {"refractive_index_at_long_wavelengths": 2.44, "electronic_permittivity": 5.98, "refractive_index_at_589_nm": 2.68, "refractive_index_at_589_nm_by_polarisation": {"along a": 2.8, "along b": 2.63, "along c": 2.61}, "birefringence_at_long_wavelengths": 0.141, "birefringence_at_589_nm": 0.192, "abbe_number": null, "onset_of_direct_absorption_at_1_per_μm_eV": 2.42, "onset_above_band_gap_eV": 0.37, "onset_of_direct_absorption_at_10_per_μm_eV": 3.21, "direct_absorption_at_589_nm_per_μm": 0.32, "efficiency_of_an_ideal_solar_cell_0.5_μm_thick_by_direct_absorption_percent": 15.0}, "structure": {"cell": {"a": 4.391, "b": 39.104, "c": 7.361}, "sites": [["Ba", "2a", 0, 0, 0], ["Ba", "4d", 0, 0.1134, 0.1506], ["Ba", "4d", 0, 0.1846, 0.6505], ["In", "4d", 0, 0.302, 0.6298], ["In", "4d", 0, 0.4458, 0.0092], ["Te", "4d", 0, 0.0893, 0.6524], ["Te", "4d", 0, 0.2407, 0.0633], ["S", "2b", 0, 0.5, 0.1831], ["S", "4d", 0, 0.3418, 0.8835], ["S", "4d", 0, 0.3474, 0.3977], ["S", "4d", 0, 0.4476, 0.6744]], "relaxed_in": "r²SCAN+rVV10", "starting_structure": "a measured one from the Crystallography Open Database"}, "ground_state": {"method": "r²SCAN+rVV10", "program": "dft", "energy_above_hull_meV_per_atom": 1, "magnetic_order": "none"}, "notes_on_the_results": {"notes": ["Every transition is moved up by 0.40 eV, which makes the least direct gap 2.06 eV, as in HSE06. That is also its band gap.", "The transition across r²SCAN+rVV10's least direct gap, at Γ, is weak: its Kane energy 2|p|²/m is 0.90 eV, as a mean over polarisations (0.00 along a, 0.00 along b and 2.7 along c). The first transition at that point whose mean Kane energy is 1 eV or more lies 0.39 eV higher.", "Direct absorption that is under 1 per μm, but can still matter in a thick piece, begins at the least direct gap of 2.06 eV.", "Some polarisation reaches 1 per μm at 2.11 eV, and at 2.49 eV all of them do, a spread of 0.38 eV. By axis, it is first reached at 2.43 eV along a, 2.49 eV along b and 2.11 eV along c. In between, the strongest absorption falls back to 1.9 per μm, at 2.45 eV.", "Up to 9 eV, the mean ε₂, smoothed, has a peak of 9.3 at 5.8 eV.", "Light of 589 nm lies above the direct gap, so the index there is the real part of a complex one, which we haven't tested and which can change fast with the wavelength. The mean index rises by 0.2274 from 656 to 486 nm, for an Abbe number of 7.4, which doesn't count, since the crystal absorbs at or near those wavelengths.", "Sunlight (AM1.5G) offers 13.4 mA/cm² above the band gap of 2.05 eV, of which a film 500 nm thick on a mirror, with no reflection at its front, absorbs 9.3. With only the radiative loss of a perfect absorber with that gap, a film's efficiency would be 15.0%.", "Spin–orbit coupling, which is left out, narrows the least direct gap by 0.08 eV, and may move the onsets by as much."]}, "run_times": {"this_property": ["HSE06 single point with band energies (20 atoms, 36 k-points, bands at 2 k-points): 72 s on 32 vCPUs (AMD EPYC).", "r²SCAN+rVV10 single point with independent-particle optics, 2 runs (20 atoms, 48 k-points): 44 s (1 k-point for the optics, 64 empty bands) and 6.5 min (135 empty bands) on 16 vCPUs (AMD EPYC).", "Together these used 2.6 vCPU-hours."]}}